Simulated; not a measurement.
{"formula": "Fe2O(SO4)2", "space_group": "C2/m", "property": "refractive index and optical absorption", "method": {"name": "r²SCAN+U by independent particles, moved to HSE06's gap, without excitons, local fields, phonons or spin–orbit coupling", "program": "dft", "known_error": "We have no test on magnets, and in our tests on 54 other crystals with direct gaps over 1.2 eV, it missed the refractive index measured below the gap by 3% on average."}, "notes": ["In a magnet one shift for all transitions is crude, and those within an ion's own shell, which colour many such crystals, are missing. Its magnetic order, with its orbitals, has less symmetry than the given structure, and so adds to any difference between polarisations. Domains, or warmth, would average that part out.", "The onsets share the error of HSE06's gap. In our tests on 44 magnetic insulators of 3d metals, HSE06 missed the measured gap, mostly an edge of absorption, by 0.7 eV on average, and was usually too wide.", "The remaining notes are on the crystal's structure and ground state.", "In our tests on oxides, the gap in r²SCAN with a U missed measured ones by 0.5 eV on average, and was about as often too wide as too narrow.", "r²SCAN+U can choose the wrong magnetic order, or give one to a crystal that really has none."], "structure": {"cell": {"a": 12.898, "b": 6.359, "c": 10.021, "beta": 130.91}, "sites": [["Fe", "4i", 0.0517, 0, 0.4056], ["Fe", "4i", 0.3009, 0, 0.8549], ["S", "4i", 0.1644, 0, 0.0314], ["S", "4i", 0.3922, 0, 0.6266], ["O", "4i", 0.0328, 0, 0.85], ["O", "4i", 0.1239, 0, 0.6474], ["O", "4i", 0.2423, 0, 0.4843], ["O", "4i", 0.2805, 0, 0.0326], ["O", "4i", 0.427, 0, 0.8022], ["O", "8j", 0.0471, 0.3155, 0.3866], ["O", "8j", 0.1745, 0.1864, 0.1262]], "relaxed_in": "r²SCAN+U (U = 2.5 eV on Fe)", "starting_structure": "a calculated one from the Materials Cloud three-dimensional crystals database, as copied in the data set Massive Atomic Diversity"}, "values": {"refractive_index_at_long_wavelengths": 1.83, "electronic_permittivity": 3.35, "refractive_index_at_589_nm": 1.89, "refractive_index_at_589_nm_by_polarisation": {"along b": 1.86, "at 13° from c": 1.88, "at 54° from a": 1.92}, "birefringence_at_long_wavelengths": 0.055, "birefringence_at_589_nm": 0.065, "abbe_number": 19, "onset_of_direct_absorption_at_1_per_μm_eV": 3.92, "onset_above_band_gap_eV": 0.02, "onset_of_direct_absorption_at_10_per_μm_eV": 4.04, "direct_absorption_at_589_nm_per_μm": 0, "efficiency_of_an_ideal_solar_cell_0.5_μm_thick_by_direct_absorption_percent": 0.1}, "ground_state": {"method": "r²SCAN+U", "program": "dft", "energy_above_hull_meV_per_atom": 5, "magnetic_order": "antiferromagnetic"}, "notes_on_the_results": {"notes": ["Every transition is moved up by 1.10 eV, which makes the least direct gap 3.91 eV, as in HSE06. That is also its band gap, to within 0.02 eV.", "The transition across r²SCAN+U's least direct gap is weak: its Kane energy 2|p|²/m is 0.02 eV, as a mean over polarisations. That is summed over the 2 transitions within about 0.03 eV of the lowest. No transition at that point up to 3.0 eV higher has a mean Kane energy of 1 eV.", "The polarisations' onsets lie close together: their spread, from where one reaches 1 per μm to where all do, is 0.06 eV.", "Up to 11 eV, the mean ε₂, smoothed, has 5 peaks, of which the lowest in energy and the most prominent are 3.1 at 4.5 eV, 2.8 at 5.2 eV, 2.3 at 6.0 eV and 1.5 at 7.1 eV."]}, "run_times": {"this_property": ["HSE06 single point with band energies (52 atoms, 12 k-points, bands at 6 k-points, spin-polarised): 13 min on 32 vCPUs (AMD EPYC).", "r²SCAN+U single point with independent-particle optics, 2 runs (52 atoms, 72 k-points, spin-polarised): 2.3 min (1 k-point for the optics, 117 empty bands) and 1.8 h (180 empty bands) on 16 vCPUs (AMD EPYC).", "Together these used 37 vCPU-hours."]}}